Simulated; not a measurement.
{"formula": "LuIr", "space_group": "Pm-3m", "property": "orbital make-up of the electronic states", "method": {"name": "r²SCAN, with Löwdin's projections of the states", "program": "our DFT code", "known_error": "In our tests on 61 crystals, our DFT code and VASP agreed within 0.05 eV on a centre and 1 point on a share nine times in ten, but another choice of orbitals often changes a share by 10 to 60% of itself, and typically moves a centre by 0.1 eV, or by 0.3 for an early metal's d and 0.7 for a metal's p."}, "notes": ["Our DFT code projects the states on free atoms' orbitals, made orthogonal by Löwdin's method, and our own script averages over energy, so counts and shares are approximate.", "A shell's centre is the mean energy of the middle 80% of its filled states, over all its element's atoms, and its marks are the means around their 10% and 90% points. Its count includes its share of the bonds, so a formally empty shell has one too.", "Energies are from the Fermi level, and states are counted down to −12 eV, or −17 for Lu 5d. A shell may have gaps between its marks, so its centre is a mean and needn't be a level. Weight in a distant band can pull a mark far out, and the centre too.", "Densities of states are of both spins, and are converged to about 5%, except beside narrow peaks and in dips. Those at the Fermi level are averaged over about 0.1 eV, so beside a steep edge they take in its tail.", "The rest of the states lies in shells that aren't named, such as most elements' outer s, or in no orbital, as between the atoms. Most metals' empty p shells aren't projected on, so their neighbours' counts and shares take in part of that weight.", "The d shell of Lu is wide enough to take in part of the neighbours' states, so its weight in the filled states and at the Fermi level can be too high.", "r²SCAN puts Lu's filled 4f levels too high, so their centre is too shallow.", "These states are calculated without spin–orbit coupling, which would split Ir 5d and Lu 4f."], "structure": {"cell": {"a": 3.335}, "sites": [["Lu", "1a", 0, 0, 0], ["Ir", "1b", 0.5, 0.5, 0.5]], "relaxed_in": "r²SCAN", "starting_structure": "a measured one from the Crystallography Open Database"}, "values": {"filled_shells": {"Lu 5d": {"electrons_per_atom": 2.2, "centre_eV": -3.21, "lower_mark_eV": -5.1, "upper_mark_eV": -1.1}, "Lu 4f": {"electrons_per_atom": 14.0, "centre_eV": -4.37, "lower_mark_eV": -4.5, "upper_mark_eV": -4.2}, "Ir 5d": {"electrons_per_atom": 8.0, "centre_eV": -2.88, "lower_mark_eV": -4.5, "upper_mark_eV": -1.6}}, "states_at_the_fermi_level_per_eV_per_atom": 0.31, "mean_states_per_eV_per_atom_in_ranges_from_the_fermi_level": {"−1.5 to 0 eV": 0.35, "−0.3 to 0 eV": 0.19, "0 to 0.3 eV": 0.46, "0 to 1.5 eV": 0.53}, "shares_at_the_fermi_level_percent": {"Ir 5d": 68, "Lu 5d": 19, "the rest": 13}, "states_at_the_fermi_level_per_eV_per_atom_of_its_element": {"Lu 5d": 0.12, "Lu 4f": 0.001, "Ir 5d": 0.43}}, "ground_state": {"method": "r²SCAN", "program": "our DFT code", "energy_above_hull_meV_per_atom": 0, "magnetic_order": "none"}, "notes_on_the_results": {"notes": ["Within 1.5 eV of the Fermi level the density of states, per eV and atom and averaged over about 0.1 eV, is highest (0.76) at the lower end of that range. Within 1.5 eV of the Fermi level it is lowest (0.17) at −0.25 eV."]}, "run_times": {"this_property": ["Our DFT code, r²SCAN single point with density of states (2 atoms, 11×11×11 k-mesh, 20×20×20 k-mesh for the density of states, spin-polarised): 18 s on 4 vCPUs (AMD EPYC)."]}}